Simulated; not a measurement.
{"formula": "Tc6PdPt", "space_group": "P-6m2", "property": "Bader charges", "method": {"name": "r²SCAN, with Bader's analysis of the density", "program": "our DFT code", "known_error": "In our tests on over 100 crystals, our DFT code's and VASP's mean charges of an element differed by 0.01 e in the median, and by about 0.3 e at most, in perchlorates, where our DFT code's match a calculation with all the electrons."}, "notes": ["A Bader charge is not an oxidation state: in a salt it's usually smaller, and in an alloy it also counts how the atoms share the space.", "Our own script averages the atoms' charges, and gives any maximum of the density on a bond between two like atoms of a non-metal or metalloid to those atoms.", "Electrons between the atoms, as in an electride, count as an atom's unless the density has a maximum there.", "The values leave out spin–orbit coupling."], "structure": {"cell": {"a": 5.507, "c": 4.361}, "sites": [["Tc", "3j", 0.5094, 0.4906, 0], ["Tc", "3k", 0.8246, 0.1754, 0.5], ["Pd", "1a", 0, 0, 0], ["Pt", "1d", "1/3", "2/3", 0.5]], "relaxed_in": "r²SCAN", "starting_structure": "a calculated one from the Open Quantum Materials Database"}, "values": {"mean_charges_e": {"Tc": 0.27, "Pd": -0.62, "Pt": -1.01}, "mean_basin_volumes_Å3": {"Tc": 13.6, "Pd": 15.4, "Pt": 17.6}}, "ground_state": {"method": "r²SCAN", "program": "our DFT code", "energy_above_hull_meV_per_atom": 0, "magnetic_order": "none"}, "run_times": {"this_property": ["Our DFT code, r²SCAN single point with Bader charges (8 atoms, 972 k-points): 54 s on 4 vCPUs (Intel Xeon)."]}}